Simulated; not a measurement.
{"formula": "Hf2Pd5Pt", "space_group": "Pbam", "property": "Bader charges", "method": {"name": "r²SCAN, with Bader's analysis of the density", "program": "our DFT code", "known_error": "In our tests on over 100 crystals, our DFT code's and VASP's mean charges of an element differed by 0.01 e in the median, and by about 0.3 e at most, in perchlorates, where our DFT code's match a calculation with all the electrons."}, "notes": ["A Bader charge is not an oxidation state: in a salt it's usually smaller, and in an alloy it also counts how the atoms share the space.", "Our own script averages the atoms' charges, and gives any maximum of the density on a bond between two like atoms of a non-metal or metalloid to those atoms.", "Electrons between the atoms, as in an electride, count as an atom's unless the density has a maximum there.", "The values leave out spin–orbit coupling."], "structure": {"cell": {"a": 5.64, "b": 11.287, "c": 3.977}, "sites": [["Hf", "4g", 0.2458, 0.3758, 0], ["Pd", "2b", 0, 0, 0.5], ["Pd", "4g", 0.2461, 0.1261, 0], ["Pd", "4h", 0.0041, 0.7499, 0.5], ["Pt", "2d", 0, 0.5, 0.5]], "relaxed_in": "r²SCAN", "starting_structure": "a calculated one from the Alexandria database"}, "values": {"mean_charges_e": {"Hf": 1.89, "Pd": -0.56, "Pt": -0.98}, "mean_basin_volumes_Å3": {"Hf": 12.2, "Pd": 16.6, "Pt": 19.1}}, "ground_state": {"method": "r²SCAN", "program": "our DFT code", "energy_above_hull_meV_per_atom": 6, "magnetic_order": "none"}, "run_times": {"this_property": ["Our DFT code, r²SCAN single point with Bader charges (16 atoms, 378 k-points): 21 s on 16 vCPUs (AMD EPYC)."]}}